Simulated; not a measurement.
{"formula": "Tb2Ge2O7", "space_group": "P4_12_12", "property": "relaxed structure and formation energy", "method": {"name": "r²SCAN", "program": "our DFT code", "known_error": "On compounds of trivalent lanthanides with 4f in the core in our tests, it missed measured volumes by 1.5% and five formation enthalpies by 0.1 eV per atom on average. Its competing phases and elements may have used any of our builds. Put on one zero, their energies agreed within 0.13 meV per atom in nine of ten, but about one magnetic run in fifty ended in another state."}, "notes": ["A learned potential took the relaxation's first steps, and DFT finished it. No distortion of lower symmetry was looked for, except any that an order of spins or orbitals brings, so the crystal may be unstable against one.", "The hull is built from a list of measured and predicted phases of these elements, in the same method. Most of those were relaxed by a learned potential and then loosely by DFT, which in a few left the potential's cell as it was.", "A label such as O1 counts that element's sites, in the structure's order.", "Tb is calculated as trivalent, with its 4f electrons held in the core, so their moment and levels are left out. Its PAW file is pslibrary's, regenerated with an added f projector that was set by agreement with VASP.", "Holding 4f in the core leaves false steps in formation energy from one lanthanide to the next. In our tests against measurement, and relative to La₂O₃, the sesquioxides in plain r²SCAN are bound too weakly by 0.4 eV for each Pr, 0.25 for Nd and 0.1 for Sm, and too strongly by up to 0.1 for Tb to Er and 0.2 for Tm. Gd's and Lu's, with 4f in the valence, are 0.15 and 0.2 too weak on that scale. The steps are smaller in alloys. The energy above the hull mostly cancels these steps. A frozen 4f shell overstates the lanthanides' contraction. In our r²SCAN tests against measured cells, insulators' volumes were typically 2% too large with Pr or Nd and 1 to 2% too small with Dy to Tm, against 0.5% too large with Y, La or Lu. Tb's filled 4f level can really lie above the anions' bands, and narrow the gap greatly. Tb₂O₃'s measured optical gap is 3.8 eV (quoted by Gillen et al., arXiv:1208.0503), while in our test HSE06 gave 5.1 with Tb's 4f shell frozen.", "The gap in r²SCAN is usually too narrow, unless a real 4f level lies inside it."], "structure": {"cell": {"a": 6.834, "c": 12.456}, "sites": [["Tb", "8b", 0.1246, 0.352, 0.1149], ["Ge", "8b", 0.0994, 0.1533, 0.63], ["O", "4a", 0.8038, 0.8038, 0], ["O", "8b", 0.0301, 0.0764, 0.874], ["O", "8b", 0.0626, 0.6621, 0.1783], ["O", "8b", 0.1431, 0.314, 0.2953]], "relaxed_in": "r²SCAN", "before_relaxation": {"source": "a calculated one from the Materials Project", "space_group": "P4_12_12", "cell": {"a": 6.834, "c": 12.451}, "sites": [["Tb", "8b", 0.1243, 0.3518, 0.115], ["Ge", "8b", 0.0994, 0.1534, 0.6302], ["O", "4a", 0.8035, 0.8035, 0], ["O", "8b", 0.0305, 0.0765, 0.8737], ["O", "8b", 0.063, 0.6618, 0.1784], ["O", "8b", 0.1433, 0.3147, 0.2951]]}}, "values": {"formation_energy_eV_per_atom": -2.853, "energy_above_hull_meV_per_atom": 0, "band_gap_eV": 4.62, "gap_is_direct": true, "least_direct_gap_eV": 4.62, "density_g_per_cm3": 6.57, "volume_Å3_per_atom": 13.22, "magnetic_order_without_4f_moments": "none", "dimensions_of_bonding": 3, "is_polar": false, "nearest_neighbours_Å": {"Ge–O": 1.74, "Tb–O": 2.23}, "neighbours": {"Tb": "7 O at 2.23 to 2.56 Å [1 more O at 3.39 Å]", "Ge": "4 O (2 at 1.74, 1 at 1.77 and 1 at 1.78 Å) [GeO₄ tetrahedron, angles 95 to 125°]", "O1": "2 Ge at 1.77 Å (135° apart)", "O2": "1 Ge at 1.74 Å and 2 Tb at 2.23 and 2.38 Å", "O3": "1 Ge at 1.78 Å and 3 Tb (1 at 2.30, 1 at 2.41 and 1 at 2.56 Å)", "O4": "1 Ge at 1.74 Å and 2 Tb at 2.27 and 2.29 Å"}, "shortest_distances_of_other_pairs_Å": {"Tb–Ge": 3.25, "Ge–Ge": 3.28, "Tb–Tb": 3.61}, "lowest_mixture_of_other_formulas": [{"formula": "Tb2GeO5", "space_group": "P2_1/c", "share_of_atoms": 0.727, "formation_energy_eV_per_atom": -3.186, "structure_is_by_analogy": true}, {"formula": "GeO2", "space_group": "P4_2/mnm", "share_of_atoms": 0.273, "formation_energy_eV_per_atom": -1.818, "structure_is_from": "the Materials Project"}], "energy_above_that_mixture_meV_per_atom": -41}, "measured": ["Measured at an unlisted temperature: a = 6.855 Å and c = 12.471 Å (Geller and Gaines, Zeitschrift für Kristallographie 180, 243, 1987; COD 8104247). The relaxed volume is 0.7% smaller. Only the cell is compared, since that entry's coordinates are uncertain.", "Measured: volume 13.32 Å³/atom (diffraction)."], "notes_on_the_results": {"notes": ["Through its 7 O, Tb shares edges with 5 Tb and 1 Ge, and corners with 5 Ge. Through its 4 O, Ge shares an edge with 1 Tb, and corners with 5 Tb and 1 Ge (Ge–O–Ge 135°).", "The formation energy is relative to hcp Tb (taken without spin, though weak 5d moments would lower that metal by about 20 meV per atom in r²SCAN with 4f frozen), diamond Ge and O₂ molecules.", "Another structure of this formula, one built by analogy with a form of Y₂Ge₂O₇, in space group Fd-3m, is level with the crystal, and its volume is about 15% smaller.", "The relaxed crystal is itself among the listed phases, one from the Materials Project, and the Materials Project or the COD lists a sample in its space group.", "No moments survive from a start with parallel spins.", "The band gap is direct, at Γ."]}, "run_times": {"relaxation_and_ground_state": ["The learned potential PET-OMat, first guess at the structure, which DFT may not use (44 atoms): 10 s on 4 vCPUs (AMD EPYC).", "Our DFT code, r²SCAN single point (44 atoms, 16 k-points, spin-polarised): 49 s on 4 vCPUs (AMD EPYC).", "Our DFT code, r²SCAN single point (44 atoms, 64 k-points): 18 s on 16 vCPUs (AMD EPYC).", "Our DFT code, r²SCAN relaxation (44 atoms, 16 k-points, 6 steps): 18 s on 16 vCPUs (AMD EPYC).", "Our DFT code, r²SCAN single point with band energies, 2 runs (44 atoms, 16 k-points): 17 s (bands at 7 k-points) and 20 s (bands at 30 k-points) on 16 vCPUs (AMD EPYC).", "Together these used 23 vCPU-minutes."]}}